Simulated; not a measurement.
{"formula": "HfCo4Au", "space_group": "F-43m", "property": "Mössbauer parameters", "of": {"nucleus": "197Au"}, "method": {"name": "r²SCAN", "program": "dft", "known_error": "In our tests on ten salts, and no alloy, its splittings missed the measured ones by 0.4 mm/s on average, and by as much where they were small."}, "notes": ["The parameters are for atoms at rest. They are calculated with harder PAW data than usual. Velocities are for the γ ray of 77.3 keV.", "The hyperfine field rests on the calculated magnetic order, leaves out its orbital and dipolar parts, which can be as large, and isn't given as a value. It has hardly been tested at this nucleus, and may be several times off.", "The line was fitted to shifts from −1.47 to +2.45 mm/s, so one outside that range may be further off.", "The values leave out spin–orbit coupling.", "The remaining notes are on the crystal's structure and ground state.", "r²SCAN puts the magnetic metals Cr, Fe and Co too low in energy beside many of their compounds, so one that has been made can seem unstable, most of all where that element is among its competing phases.", "r²SCAN can give a metal moments that are too large, or that the real one lacks, and can choose the wrong order."], "structure": {"cell": {"a": 6.827}, "sites": [["Hf", "4a", 0, 0, 0], ["Co", "16e", 0.6259, 0.6259, 0.6259], ["Au", "4c", 0.25, 0.25, 0.25]], "relaxed_in": "r²SCAN", "starting_structure": "a calculated one from the Alexandria database"}, "values": {"sites": {"Au": {"isomer_shift_mm_per_s": null, "quadrupole_splitting_mm_per_s": 0, "contact_hyperfine_field_T": null}}}, "ground_state": {"method": "r²SCAN", "program": "dft", "energy_above_hull_meV_per_atom": 41, "magnetic_order": "ferromagnetic"}, "notes_on_the_results": {"notes": ["At Au the isomer shift comes out as +2.53 mm/s.", "At Au the calculation gives a contact hyperfine field of +81.2 T, counted as positive along the crystal's net spin moment.", "By Löwdin's projections, Au's d orbitals hold 9.59 electrons. These counts move charge from anions to cations, so they compare only between sites with like neighbours, and to about 0.03 electron.", "The isomer shift is against a source in Pt, from the density at the nucleus by a straight line that is fitted to the measured shifts of 12 sites. It misses those by nearly a fifth of their range, so the shift isn't given as a value."]}, "run_times": {"this_property": ["r²SCAN single point with electric field gradients (6 atoms, 17×17×17 k-mesh, spin-polarised, 800 eV cutoff): 67 s on 16 vCPUs (AMD EPYC).", "r²SCAN single point with electric field gradients (6 atoms, 13×13×13 k-mesh, spin-polarised, 800 eV cutoff): 98 s on 4 vCPUs (AMD EPYC).", "r²SCAN single point (6 atoms, 10×10×10 k-mesh, spin-polarised): 61 s on 4 vCPUs (AMD EPYC).", "Together these used 28 vCPU-minutes."]}}